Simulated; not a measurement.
{"formula": "TiNb2O7", "space_group": "Cm", "property": "refractive index and optical absorption", "method": {"name": "r²SCAN by independent particles, moved to HSE06's gap, without excitons, local fields, phonons or spin–orbit coupling", "program": "dft", "known_error": "In our tests on 54 crystals with direct gaps over 1.2 eV, it missed the refractive index measured below the gap by 3% on average, while Abbe numbers were about a quarter too high, and absorption near the edge was often only half the measured."}, "notes": ["The onsets share the error of HSE06's gap. In our tests on 25 oxides of early transition metals to which it gave 2 to 4 eV, HSE06 missed the measured gap, mostly an edge of absorption, by 0.4 eV on average, and was usually too wide.", "Coordinates of k are in the reciprocal axes of the conventional cell.", "The remaining notes are on the crystal's structure and ground state.", "The gap in r²SCAN is typically 20 to 30% too narrow, by our tests."], "structure": {"cell": {"a": 20.558, "b": 3.809, "c": 11.908, "beta": 120.61}, "sites": [["Ti", "2a", 0, 0, 0], ["Ti", "2a", 0.2161, 0, 0.728], ["Ti", "2a", 0.5937, 0, 0.725], ["Nb", "2a", 0.1106, 0, 0.3647], ["Nb", "2a", 0.1772, 0, 0.9891], ["Nb", "2a", 0.2931, 0, 0.3643], ["Nb", "2a", 0.3684, 0, 0.9897], ["Nb", "2a", 0.4126, 0, 0.7351], ["Nb", "2a", 0.4772, 0, 0.3646], ["O", "2a", 0.0013, 0, 0.3614], ["O", "2a", 0.0431, 0, 0.1683], ["O", "2a", 0.0839, 0, 0.9817], ["O", "2a", 0.1198, 0, 0.7646], ["O", "2a", 0.1669, 0, 0.5494], ["O", "2a", 0.193, 0, 0.3443], ["O", "2a", 0.2432, 0, 0.163], ["O", "2a", 0.2675, 0, 0.9433], ["O", "2a", 0.3165, 0, 0.7797], ["O", "2a", 0.3437, 0, 0.5578], ["O", "2a", 0.3922, 0, 0.3744], ["O", "2a", 0.4184, 0, 0.17], ["O", "2a", 0.4667, 0, 0.9569], ["O", "2a", 0.5035, 0, 0.7405], ["O", "2a", 0.5424, 0, 0.5525], ["O", "2a", 0.5832, 0, 0.3574], ["O", "2a", 0.6654, 0, 0.9398], ["O", "2a", 0.6946, 0, 0.7358], ["O", "2a", 0.7924, 0, 0.356], ["O", "2a", 0.8907, 0, 0.9834], ["O", "2a", 0.9214, 0, 0.7829]], "relaxed_in": "r²SCAN", "starting_structure": "a calculated one from the Materials Project"}, "values": {"refractive_index_at_long_wavelengths": 2.2, "electronic_permittivity": 4.86, "refractive_index_at_589_nm": 2.29, "refractive_index_at_589_nm_by_polarisation": {"at 24° from a": 2.25, "along b": 2.27, "at 54° from c": 2.34}, "birefringence_at_long_wavelengths": 0.079, "birefringence_at_589_nm": 0.09, "abbe_number": 20, "onset_of_direct_absorption_at_1_per_μm_eV": 3.98, "onset_above_band_gap_eV": 0.45, "onset_of_direct_absorption_at_10_per_μm_eV": 4.56, "direct_absorption_at_589_nm_per_μm": 0, "efficiency_of_an_ideal_solar_cell_0.5_μm_thick_by_direct_absorption_percent": 0.1}, "measured": ["Measured on TiNb2O7 (alloy, C2/m): refractive index 2.37 (at 589 nm, spectroscopic ellipsometry)."], "ground_state": {"method": "r²SCAN", "program": "dft", "energy_above_hull_meV_per_atom": 9, "magnetic_order": "none"}, "notes_on_the_results": {"notes": ["Every transition is moved up by 1.01 eV, which makes the least direct gap 3.80 eV, as in HSE06. The band gap in HSE06 is 3.54 eV, and without phonons nothing is absorbed between the two.", "The transition across r²SCAN's least direct gap, at a point near k = (0.25, 0, 0.11), is weak: its Kane energy 2|p|²/m is 0.05 eV, as a mean over polarisations. The first transition at that point whose mean Kane energy is 1 eV or more lies 1.18 eV higher.", "Some polarisation reaches 1 per μm at 3.84 eV, and at 4.17 eV all of them do, a spread of 0.34 eV. The first polarisation lies along b and the last along c, 90° apart. In between, the strongest absorption falls back to 1.3 per μm, at 3.94 eV.", "Up to 11 eV, the mean ε₂, smoothed, has peaks of 8.9 at 5.4 eV and 8.1 at 6.2 eV."]}, "run_times": {"this_property": ["HSE06 single point with band energies (30 atoms, 24 k-points, bands at 4 k-points): 1.7 min on 16 vCPUs (AMD EPYC).", "r²SCAN single point with independent-particle optics, 2 runs (30 atoms, 48 k-points): 36 s (1 k-point for the optics, 92 empty bands) and 6.5 min (133 empty bands) on 16 vCPUs (AMD EPYC).", "Together these used 2.4 vCPU-hours."]}}